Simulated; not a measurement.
{"formula": "RuPS", "space_group": "P2_1", "property": "electric field gradients and quadrupole couplings", "method": {"name": "r²SCAN", "program": "dft", "known_error": "In our tests on 74 crystals, 83 quadrupole couplings of various elements lay typically 10% from the measured ones, and within 25% four times in five, though small ones can be far off."}, "notes": ["The gradients are for atoms at rest. Vzz is the tensor's principal value of largest size. A coupling is the size of eQVzz/h, for the isotope's tabulated quadrupole moment Q (Stone, IAEA, INDC(NDS)-0833, 2021). A site's number counts its element's sites in the structure's order.", "The remaining notes are on the crystal's structure and ground state.", "The gap in r²SCAN is typically 20 to 30% too narrow, by our tests."], "caution": "Some of these results are doubtful; see the notes after them.", "structure": {"cell": {"a": 5.777, "b": 5.774, "c": 5.849, "beta": 111.7}, "sites": [["Ru", "2a", 0.2252, 0, 0.458], ["Ru", "2a", 0.2243, 0.4962, 0.9607], ["P", "2a", 0.1615, 0.1296, 0.0676], ["P", "2a", 0.3427, 0.6228, 0.3833], ["S", "2a", 0.1641, 0.3815, 0.5631], ["S", "2a", 0.3411, 0.8891, 0.8862]], "relaxed_in": "r²SCAN", "starting_structure": "a calculated one from the Alexandria database"}, "values": {"sites": {"Ru1": {"Vzz_1e21_V_per_m2": -10.2, "asymmetry": 0.81, "isotope": "101Ru", "quadrupole_coupling_size_MHz": 113, "highest_NQR_line_MHz": 30.9}, "Ru2": {"Vzz_1e21_V_per_m2": 7.55, "asymmetry": 0.86, "isotope": "101Ru", "quadrupole_coupling_size_MHz": 84.0, "highest_NQR_line_MHz": 22.7}, "P1": {"Vzz_1e21_V_per_m2": -9.47, "asymmetry": 0.81}, "P2": {"Vzz_1e21_V_per_m2": 10.8, "asymmetry": 0.27}, "S1": {"Vzz_1e21_V_per_m2": 5.74, "asymmetry": 0.97, "isotope": "33S", "quadrupole_coupling_size_MHz": 9.63, "highest_NQR_line_MHz": 5.52}, "S2": {"Vzz_1e21_V_per_m2": 8.43, "asymmetry": 0.21, "Vzz_axis": "towards a neighbouring P", "isotope": "33S", "quadrupole_coupling_size_MHz": 14.2, "highest_NQR_line_MHz": 7.13}}}, "ground_state": {"method": "r²SCAN", "program": "dft", "energy_above_hull_meV_per_atom": 47, "magnetic_order": "none"}, "notes_on_the_results": {"notes": ["By Löwdin's projections, S1's p orbital along the axis of Vzz holds 1.30 electrons, and the two across it 1.48 each on average; S2's p orbital along the axis of Vzz holds 1.29 electrons, and the two across it 1.54 each on average. These counts move charge from anions to cations, so they compare only between sites with like neighbours, and to about 0.03 electron. In our tests such counts followed large changes of a gradient, but not always those of about 10%.", "Where the asymmetry is near 1, Vzz's sign and axis say little.", "The remaining notes are on the crystal's structure and ground state.", "The crystal lies 47 meV per atom above another structure of this formula, one from our own calculations in space group P2_1/c."]}, "run_times": {"this_property": ["r²SCAN single point with electric field gradients (12 atoms, 240 k-points): 30 s on 4 vCPUs (AMD EPYC).", "r²SCAN single point (12 atoms, 240 k-points): 33 s on 4 vCPUs (AMD EPYC).", "Together these used 4.2 vCPU-minutes."]}}